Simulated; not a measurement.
{"material": "HfO2 with La on 12.5% of the cation sites and compensating vacancies on 3.12% of the O sites, as a (001) film at +2% biaxial strain", "series": ["HfO2 with 2n La on cation sites and n anion vacancies, in a cell of 32 formula units, as a (001) film at +2% strain: the number n changes", "Fluorite oxides with 4 La on cation sites and 2 anion vacancies, in a cell of 32 formula units, as a (001) film at +2% strain: the host changes", "HfO2 with 4 X on cation sites and 2 anion vacancies, in a cell of 32 formula units, as a (001) film at +2% strain: the element X changes", "HfO2 with 4 La on cation sites and 2 anion vacancies, in a cell of 32 formula units, as a (001) film: the strain changes"], "method": "Plane-wave PAW DFT in our DFT code, with static nuclei, in a neutral periodic cell of 32 formula units, Hf28La4O62. Structures were searched with the learned potential PET-MAD, which also proposed the steps, and relaxed on r²SCAN+rVV10's forces at the k-point (¼, ¼, ¼). Values in r²SCAN, PBEsol and LDA are each relaxed again in that functional, on its own lattice, and HSE06's are single points on the r²SCAN+rVV10 structures. Energies, gaps and charges are taken on four k-points that include Γ, after a search for lower electronic states, which also tries spin in the main method, and in the others if the gap is narrow. A gap is between the last filled and the first empty level there, a defect's included. The smooth cutoff is centred at 570 eV, or 510 eV in HSE06. The film is a bulk cell with no surfaces, whose plane is held at this strain from the same composition's stress-free polar phase (positive is tensile). It can stretch and shear out of that plane. The polar phase's long axis is a, its polar and spacer layers alternate along b, and its polar axis is c. Space groups are those of the pure oxides. The starting state was tested for a plateau by relaxing its atoms further, towards 0.001 eV/Å, and then its cell if they moved, and any fall of over 0.5 meV per formula unit was kept. The reversed states and any minimum on a route weren't tested so. The cations are in one fixed quasi-random arrangement. Coordinations are Hoppe's effective ones, with their weighted bond lengths. The dopants' and vacancies' sites aren't searched again in the reversed state, so it can differ in energy. Uniform reversal is a climbing elastic band on which the rows of anions along c are held in step, as is the ions' net shift along a and b. The atoms are otherwise free. A barrier is its top over the starting state. That top wasn't tested for a second unstable direction, so a lower way may lie beside it. The polarisation is half the charge that a reversal moves along c, by Berry phases. Those phases, and the images' and the reversed state's energies, are at (¼, ¼, ¼). The steepest slope is the field along c at which the band's own path would run downhill throughout. Nothing is relaxed in a field, so it only estimates the intrinsic coercive field. Real films switch by nuclei and moving walls, at lower fields. The free path holds no atoms, and its barrier depends on the cell's size. It was searched with PET-MAD, on which its way between the saddles rests. The other methods have only the saddle that is highest in the main one.", "known_errors": ["The checks against measurements give mean differences, for r²SCAN+rVV10 unless another method is named. Our marks were set beforehand. A value's is in brackets, and changes between compositions or stresses have to be within 50% of their size, with 80% going the right way.", "The polarisation by the tetragonal route, against spontaneous ones inferred from Y-doped HfO2 films: 12% off on 3 values (mark 20%). This met our marks.", "That polarisation, against √3 times the remanent one of (111) HfO2 films with Ce, Y or Zr: 2.1 times as large on 5 values (mark 20%); the changes are 46% off; 2 of 2 go the right way. This missed our marks. A remanent value counts only the part of a film that is polar and switches.", "The steepest slope of a uniform reversal's energy against its polarisation, on the route where it's least, against the coercive fields along c of (111) HfO2 films with Ce, Y or Zr: 7.7 times as large on 5 values (mark 50%). This missed our marks. Films switch by nuclei and moving walls.", "Barriers have no measured values. Other dopants weren't checked, nor the effects of vacancies or strain.", "VASP's r²SCAN+rVV10 differs by 4% on 22 barriers (of 74 meV per formula unit on average).", "In undoped crystals, on 24 barriers (of 106 meV per formula unit on average), the differences from the RPA are 5% for r²SCAN+rVV10, 7% for r²SCAN, 5% for PBEsol, 9% for LDA and 12% for HSE06.", "The free path is searched twice, the second time harder, and the lower sound one is kept. ", "Our DFT code warns that the Berry phases' mesh is coarse, but 2×2×4 k-points changed 15 polarisations by 0.3% at most.", "Another quasi-random arrangement of the dopants changed 48 uniform barriers by 11% on average, and 37 meV per formula unit at most."], "doubts": ["Some of these results are doubtful; see the notes after them."], "starting_state": {"r²SCAN+rVV10": {"a_b_c_A": [5.374, 5.196, 5.081], "angles_deg": [89.1, 90.5, 90.0], "volume_per_cation_site_A3": 35.46, "by_element": {"La": {"coordination": 7.1, "bond_A": 2.442, "bader_charge_e": 2.16}, "Hf": {"coordination": 6.3, "bond_A": 2.132, "bader_charge_e": 2.72}, "O": {"coordination": 3.1, "bond_A": 2.146, "bader_charge_e": -1.37}}, "mean_anion_shifts_from_fluorite_A": {"tetragonal_along_a": 0.338, "polar_along_c": 0.197, "antipolar_along_c": 0.217}, "mean_stress_in_the_plane_GPa": 6.6}, "gap_eV": {"r²SCAN+rVV10": 4.26, "HSE06": 5.39}}, "uniform_reversal": {"by the tetragonal structure": {"motion": "The threefold oxygens go back through their fluorite sites, and the same layers end polar.", "no_band_to_a_reversed_state": "In r²SCAN+rVV10 the reversed state relaxed to a structure nearer to the tetragonal phase. It ended 0.39 Å rms from the pure tetragonal phase, with 4 atoms over 0.7 Å from its sites, and 21% of the way to the monoclinic phase."}, "with the layers changing roles": {"motion": "The spacer layers turn polar as the polar ones turn into spacers. Halfway is the Pbcn structure, or the tetragonal one where the antipolar shift vanishes.", "no_band_to_a_reversed_state": "In r²SCAN+rVV10 the reversed state distorted past our own limits for counting it as that phase, or changed its variant. It ended 0.41 Å rms from the pure polar phase, with 9 atoms over 0.7 Å from its sites, and 46% of the way to the monoclinic phase."}, "across the cation planes": {"motion": "The threefold oxygens go on through a plane of cations, by the Pbcm structure. That moves charge the opposite way to the other two routes.", "barrier_meV_per_formula_unit": {"r²SCAN+rVV10": 177.4, "r²SCAN": 184.7, "PBEsol": 172.4, "LDA": 174.5, "HSE06": 198.2}, "polarisation_uC_per_cm2": {"r²SCAN+rVV10": 77.3, "r²SCAN": 79.4, "PBEsol": 78.0, "LDA": 74.9}, "reversed_state's_energy_meV_per_formula_unit": {"r²SCAN+rVV10": 49.4, "r²SCAN": 45.0, "PBEsol": 43.9, "LDA": 48.1}, "no_field": "In r²SCAN+rVV10, r²SCAN, PBEsol and LDA the band takes another way, or is too irregular for one.", "r²SCAN+rVV10": {"anions'_mean_travel_against_the_cations_A": 0.864, "effective_charge_of_an_anion_over_that_travel_e": -2.04, "images": {"charge_switched_uC_per_cm2": [0.0, 5.1, 10.6, 19.8, 31.7, 45.4, 61.1, 76.8, 91.6, 104.8, 117.4, 129.1, 139.4, 148.7, 145.6, 142.9, 148.6, 154.6], "energy_meV_per_formula_unit": [0.0, 11.0, 33.0, 61.4, 97.7, 131.2, 154.5, 171.8, 177.3, 168.2, 138.5, 110.9, 98.3, 98.1, 97.9, 95.9, 66.0, 49.4], "largest_force_left_eV_per_A": 0.07}}, "top": {"r²SCAN+rVV10": {"a_b_c_A": [5.374, 5.196, 4.995], "angles_deg": [89.3, 91.3, 90.0], "volume_per_cation_site_A3": 34.86, "by_element": {"La": {"coordination": 7.3, "bond_A": 2.446, "bader_charge_e": 2.15}, "Hf": {"coordination": 6.1, "bond_A": 2.125, "bader_charge_e": 2.71}, "O": {"coordination": 3.0, "bond_A": 2.135, "bader_charge_e": -1.36}}, "mean_anion_shifts_from_fluorite_A": {"tetragonal_along_a": 0.353, "polar_along_c": 0.691, "antipolar_along_c": 0.685}, "mean_stress_in_the_plane_GPa": 5.8}, "gap_eV": {"r²SCAN+rVV10": 3.64, "HSE06": 4.72}}}}, "lowest_free_path_found": {"search": "PET-MAD relaxed 2 paths, towards 1 reversed state. The one that was kept, by its r²SCAN+rVV10 top, began as the route across the cation planes, taken by single rows of oxygen. It has 11 high summits in PET-MAD, of which r²SCAN+rVV10 refined 1.", "barrier_meV_per_formula_unit": {"r²SCAN+rVV10": 93.4, "r²SCAN": 89.7, "PBEsol": 85.1, "LDA": 91.5, "HSE06": 90.5}, "r²SCAN+rVV10": {"barrier_eV_per_cell": 2.99, "barrier_over_the_lowest_uniform_one": 0.53, "rows_of_oxygen_at_the_top": {"under a fifth of the way": 0, "on their way": 2, "over four fifths of the way": 6}}, "top": {"r²SCAN+rVV10": {"a_b_c_A": [5.374, 5.196, 5.106], "angles_deg": [92.2, 90.1, 90.0], "volume_per_cation_site_A3": 35.62, "by_element": {"La": {"coordination": 6.9, "bond_A": 2.424, "bader_charge_e": 2.15}, "Hf": {"coordination": 6.3, "bond_A": 2.129, "bader_charge_e": 2.71}, "O": {"coordination": 3.1, "bond_A": 2.141, "bader_charge_e": -1.36}}, "mean_anion_shifts_from_fluorite_A": {"tetragonal_along_a": 0.242, "polar_along_c": 0.861, "antipolar_along_c": 0.859}, "mean_stress_in_the_plane_GPa": 5.6}, "gap_eV": {"r²SCAN+rVV10": 4.14, "HSE06": 5.23}}}, "changes": {"from": "HfO2 with La on 12.5% of the cation sites and compensating vacancies on 3.12% of the O sites, as a (001) film at 0% biaxial strain", "the barrier to uniform reversal across the cation planes, in meV per formula unit": {"r²SCAN+rVV10": -9.7, "r²SCAN": -4.9, "PBEsol": -8.2, "LDA": -12.8, "HSE06": -3.0, "methods_agree_on_the_sign": "yes", "note": "The other case's record lists a doubt on this."}, "the barrier on the lowest free path found, in meV per formula unit": {"r²SCAN+rVV10": 12.1, "r²SCAN": 12.5, "PBEsol": 10.2, "LDA": 10.6, "HSE06": 13.1, "methods_agree_on_the_sign": "yes", "note": "The other case's record lists a doubt on this."}, "the polarisation that reverses across the cation planes, in μC/cm²": {"r²SCAN+rVV10": 3.6, "r²SCAN": 4.9, "PBEsol": 3.7, "LDA": -0.3, "methods_agree_on_the_sign": "too close to tell", "note": "The other case's record lists a doubt on this."}}, "r²SCAN+rVV10_structure_at_the_top_across_the_cation_planes": {"cell_A": [[10.748, 0.0, 0.0], [0.0, 10.391, 0.0], [-0.221, 0.124, 9.987]], "fractional_positions": {"La": "0.9933 0.9969 0.9777; 0.2504 0.4937 0.2142; 0.5031 0.4946 0.4589; 0.4936 0.7498 0.7190", "Hf": "0.0137 0.0074 0.4749; 0.9832 0.2473 0.2165; 0.9850 0.2406 0.7045; 0.0107 0.5160 0.9776; 0.0264 0.5094 0.4660; 0.9866 0.7368 0.2105; 0.9835 0.7255 0.7220; 0.2351 0.0131 0.1998; 0.2087 0.9918 0.7414; 0.2544 0.2396 0.9573; 0.2560 0.2219 0.4598; 0.2319 0.5167 0.7289; 0.2707 0.7503 0.9702; 0.2578 0.7392 0.4707; 0.5217 0.0141 0.9471; 0.5104 0.0034 0.4556; 0.4934 0.2459 0.2003; 0.4741 0.2483 0.7352; 0.5179 0.5176 0.9849; 0.4890 0.7518 0.2096; 0.7386 0.0201 0.2322; 0.7442 0.9922 0.7249; 0.7631 0.2384 0.9707; 0.7872 0.2612 0.4592; 0.7375 0.5153 0.2333; 0.7378 0.5077 0.6992; 0.7655 0.7273 0.9584; 0.7669 0.7389 0.4684", "O": "0.1297 0.1711 0.0986; 0.1200 0.1416 0.3415; 0.1283 0.1398 0.5972; 0.1161 0.1540 0.8384; 0.0458 0.4250 0.2441; 0.1994 0.4100 0.4807; 0.0595 0.4170 0.7118; 0.1742 0.4156 0.9793; 0.1218 0.6531 0.0930; 0.1192 0.6562 0.3501; 0.1171 0.6456 0.5971; 0.1233 0.6416 0.8474; 0.0631 0.9161 0.2208; 0.1824 0.9156 0.5142; 0.0379 0.9153 0.7339; 0.2020 0.9348 0.9695; 0.3736 0.1151 0.0920; 0.3541 0.0744 0.3495; 0.4244 0.1667 0.5662; 0.3665 0.1031 0.8383; 0.3711 0.3212 0.3311; 0.3131 0.3389 0.7713; 0.4144 0.3475 0.0351; 0.3862 0.6234 0.0871; 0.3796 0.6457 0.3382; 0.3474 0.6061 0.5914; 0.3748 0.5894 0.8501; 0.3127 0.8414 0.2014; 0.4212 0.8477 0.5051; 0.2903 0.8232 0.7696; 0.4546 0.8409 0.9905; 0.6217 0.1329 0.0895; 0.6247 0.1621 0.3612; 0.6232 0.1718 0.8338; 0.5614 0.4311 0.2190; 0.7119 0.4366 0.4554; 0.5596 0.4099 0.6863; 0.6714 0.4015 0.9859; 0.6277 0.6534 0.0917; 0.6333 0.6658 0.3359; 0.6430 0.6459 0.5886; 0.6369 0.6143 0.8467; 0.5639 0.9281 0.2717; 0.6837 0.9255 0.5225; 0.5550 0.9682 0.7403; 0.7001 0.9200 0.9521; 0.8564 0.1201 0.1079; 0.8773 0.1027 0.3491; 0.8710 0.0977 0.5942; 0.8599 0.1246 0.8374; 0.8084 0.3313 0.2540; 0.9626 0.3199 0.4777; 0.8067 0.3274 0.6790; 0.9285 0.3377 0.0014; 0.8647 0.5930 0.0968; 0.8793 0.6145 0.3437; 0.8794 0.6026 0.5880; 0.8759 0.5834 0.8367; 0.8140 0.8472 0.2178; 0.9317 0.8373 0.4872; 0.8022 0.8119 0.7431; 0.9439 0.7851 0.9749"}}, "notes_on_the_results": {"doubts": ["The cell that is listed as the polar phase is strongly distorted, and lies 29% of the way to the tetragonal phase. The other energies count from it.", "On the route across the cation planes, in r²SCAN+rVV10, r²SCAN, PBEsol and LDA, an atom ends on another site than its own, as when it fills a vacancy. That hop is part of the route's energies and of the charge that it moves."]}, "run_times": ["tighter r²SCAN+rVV10 relaxations of the phases in our DFT code, 6 runs (94 atoms): 61 to 96 s each on 8 vCPUs (AMD EPYC 9755, Intel Xeon).", "one route's r²SCAN+rVV10 relaxations and elastic bands in our DFT code, with starts and steps from PET-MAD, 3 runs (94 atoms): 424 to 1,237 s each on 8 vCPUs (AMD EPYC 9755).", "a search for paths with PET-MAD, and its r²SCAN+rVV10 saddles in our DFT code, 2 runs (94 atoms): 1,083 to 1,202 s each on 16 vCPUs (AMD EPYC 9755).", "r²SCAN+rVV10 single points in our DFT code, with a search for lower electronic states and Bader charges (94 atoms): 1,823 s on 8 vCPUs (AMD EPYC 9755).", "the phases, bands and saddle relaxed again in r²SCAN, in our DFT code, with steps from PET-MAD (94 atoms): 1,525 s on 8 vCPUs (AMD EPYC 9755).", "tighter r²SCAN relaxations of the phases in our DFT code (94 atoms): 442 s on 8 vCPUs (AMD EPYC 9755).", "r²SCAN single points in our DFT code, with a search for lower electronic states (94 atoms): 931 s on 8 vCPUs (AMD EPYC 9755).", "the phases, bands and saddle relaxed again in PBEsol, in our DFT code, with steps from PET-MAD (94 atoms): 1,265 s on 8 vCPUs (AMD EPYC 9755).", "tighter PBEsol relaxations of the phases in our DFT code (94 atoms): 301 s on 8 vCPUs (AMD EPYC 9755).", "PBEsol single points in our DFT code, with a search for lower electronic states (94 atoms): 207 s on 8 vCPUs (AMD EPYC 9755).", "the phases, bands and saddle relaxed again in LDA, in our DFT code, with steps from PET-MAD (94 atoms): 1,539 s on 8 vCPUs (AMD EPYC 9755).", "tighter LDA relaxations of the phases in our DFT code (94 atoms): 279 s on 8 vCPUs (AMD EPYC 9755).", "LDA single points in our DFT code, with a search for lower electronic states (94 atoms): 239 s on 8 vCPUs (AMD EPYC 9755).", "HSE06 single points in our DFT code, with a search for lower electronic states (94 atoms): 67 s on one H100.", "r²SCAN+rVV10 single points in our DFT code, with a search for lower electronic states and Berry phases (94 atoms): 1,313 s on 8 vCPUs (AMD EPYC 9755).", "r²SCAN single points in our DFT code, with a search for lower electronic states and Berry phases (94 atoms): 1,242 s on 8 vCPUs (AMD EPYC 9755).", "PBEsol single points in our DFT code, with a search for lower electronic states and Berry phases (94 atoms): 354 s on 8 vCPUs (AMD EPYC 9755).", "LDA single points in our DFT code, with a search for lower electronic states and Berry phases (94 atoms): 320 s on 8 vCPUs (AMD EPYC 9755)."]}